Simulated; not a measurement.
{"formula": "GdRhPt", "space_group": "Imma", "property": "electric field gradients and quadrupole couplings", "method": {"name": "r²SCAN", "program": "dft", "known_error": "These runs use the DFT code's usual PAW data, as the ground state did."}, "notes": ["The gradients are for atoms at rest. Vzz is the tensor's principal value of largest size. A coupling is the size of eQVzz/h, for the isotope's tabulated quadrupole moment Q (Stone, IAEA, INDC(NDS)-0833, 2021).", "Spin–orbit coupling is left out, which can move the gradients at and beside Gd and Pt. In our tests it moved some heavy elements' by next to nothing, and Bi's in Bi₂Se₃ by over half.", "The gradient at Gd is less sure than the known error says: in our tests on three metals, Gd's was 0.4 to 1.6 times the measured one.", "We haven't compared a gradient at Pt with measurement, so the known error doesn't cover it.", "The gradients are those of the magnetic state, whose order, uneven filling of the orbitals or slight distortion can give a site a gradient or an asymmetry that the structure's symmetry forbids. Where it makes a site's atoms differ, the largest is given. An NQR line leaves out the hyperfine field of that order, which would split it.", "The remaining notes are on the crystal's structure and ground state.", "r²SCAN can choose the wrong magnetic order in a metal."], "caution": "Some of these results are doubtful; see the notes after them.", "structure": {"cell": {"a": 5.371, "b": 5.368, "c": 7.607}, "sites": [["Gd", "4e", 0, 0.25, 0.6261], ["Rh", "4a", 0, 0, 0], ["Pt", "4c", 0.25, 0.25, 0.25]], "relaxed_in": "r²SCAN", "starting_structure": "a guess, made by putting other elements into another crystal's structure, and relaxing or resizing it with learned potentials"}, "values": {"sites": {"Gd": {"Vzz_1e21_V_per_m2": -0.18, "asymmetry": 0.98, "isotope": "155Gd", "quadrupole_coupling_size_MHz": 5.62, "highest_NQR_line_MHz": 3.22}, "Rh": {"Vzz_1e21_V_per_m2": -7.6, "asymmetry": 0.17}, "Pt": {"Vzz_1e21_V_per_m2": -23.8, "asymmetry": 0.12, "Vzz_axis": "at 33° to its shortest bond (to Pt)"}}}, "ground_state": {"method": "r²SCAN", "program": "dft", "energy_above_hull_meV_per_atom": 1, "magnetic_order": "ferromagnetic"}, "notes_on_the_results": {"notes": ["Among the atoms of Pt, Vzz lies along 2 different directions.", "By Löwdin's projections in the DFT code, Pt's d orbitals hold 8.91 electrons, and dxy + dx²−y² − (dxz + dyz)/2 − dz² is +0.10, with z along the axis of Vzz. These counts move charge from anions to cations, so they compare only between sites with like neighbours, and to about 0.03 electron. A positive imbalance makes Vzz more positive, but uneven p orbitals, which aren't counted, often outweigh it.", "The gradient at Pt is what is left of large parts that cancel.", "At Gd and Rh, a coarser mesh of k-points may change the gradient by up to a quarter, or by 0.04 × 10²¹ V/m² where it is small.", "Where the asymmetry is near 1, Vzz's sign and axis say little."]}, "run_times": {"this_property": ["r²SCAN single point with electric field gradients (6 atoms, 15×15×15 k-mesh, spin-polarised): 2.1 min on 16 vCPUs (Intel Xeon).", "r²SCAN single point with electric field gradients on a coarser k-mesh as a check (6 atoms, 12×12×12 k-mesh, spin-polarised): 85 s on 16 vCPUs (Intel Xeon).", "r²SCAN single point (6 atoms, 10×10×10 k-mesh, spin-polarised): 33 s on 16 vCPUs (Intel Xeon).", "Together these used 66 vCPU-minutes."]}}